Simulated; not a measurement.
{"formula": "Y2RhIr4Ge3", "space_group": "P-4m2", "property": "electric field gradients and quadrupole couplings", "method": {"name": "r²SCAN", "program": "dft", "known_error": "These runs use's own PAW data, which differ from the ground state's."}, "notes": ["The gradients are for atoms at rest. Vzz is the tensor's principal value of largest size. A coupling is the size of eQVzz/h, for the isotope's tabulated quadrupole moment Q (Stone, IAEA, INDC(NDS)-0833, 2021). A site's number counts its element's sites in the structure's order.", "Spin–orbit coupling is left out, which can move the gradients at and beside Ir. In our tests it moved some heavy elements' by next to nothing, and Bi's in Bi₂Se₃ by over half."], "caution": "Some of these results are doubtful; see the notes after them.", "structure": {"cell": {"a": 4.135, "c": 10.355}, "sites": [["Y", "2g", 0, 0.5, 0.2564], ["Rh", "1a", 0, 0, 0], ["Ir", "1c", 0.5, 0.5, 0.5], ["Ir", "1d", 0, 0, 0.5], ["Ir", "2g", 0, 0.5, 0.8625], ["Ge", "1b", 0.5, 0.5, 0], ["Ge", "2g", 0, 0.5, 0.6316]], "relaxed_in": "r²SCAN", "starting_structure": "a calculated one from the Alexandria database"}, "values": {"sites": {"Y": {"Vzz_1e21_V_per_m2": -2.76, "asymmetry": 0.58}, "Rh": {"Vzz_1e21_V_per_m2": 0.87, "asymmetry": 0.0}, "Ir1": {"Vzz_1e21_V_per_m2": 13.7, "asymmetry": 0.0, "Vzz_axis": "along c", "isotope": "191Ir", "quadrupole_coupling_size_MHz": 269, "highest_NQR_line_MHz": 135}, "Ir2": {"Vzz_1e21_V_per_m2": 13.8, "asymmetry": 0.0, "Vzz_axis": "along c", "isotope": "191Ir", "quadrupole_coupling_size_MHz": 272, "highest_NQR_line_MHz": 136}, "Ir3": {"Vzz_1e21_V_per_m2": -9.76, "asymmetry": 0.02, "Vzz_axis": "along c (towards a neighbouring Ge)", "isotope": "191Ir", "quadrupole_coupling_size_MHz": 193, "highest_NQR_line_MHz": 96.3}, "Ge1": {"Vzz_1e21_V_per_m2": -3.17, "asymmetry": 0.0, "isotope": "73Ge", "quadrupole_coupling_size_MHz": 15.0, "highest_NQR_line_MHz": 2.5}, "Ge2": {"Vzz_1e21_V_per_m2": -6.92, "asymmetry": 0.01, "isotope": "73Ge", "quadrupole_coupling_size_MHz": 32.8, "highest_NQR_line_MHz": 5.46}}}, "ground_state": {"method": "r²SCAN", "program": "dft", "energy_above_hull_meV_per_atom": 81, "magnetic_order": "none"}, "notes_on_the_results": {"notes": ["By Löwdin's projections in the DFT code, Ir1's d orbitals hold 8.11 electrons, and dxy + dx²−y² − (dxz + dyz)/2 − dz² is −0.13, with z along the axis of Vzz; Ir2's d orbitals hold 8.12 electrons, and dxy + dx²−y² − (dxz + dyz)/2 − dz² is −0.16, with z along the axis of Vzz; Ir3's d orbitals hold 8.08 electrons, and dxy + dx²−y² − (dxz + dyz)/2 − dz² is +0.05, with z along the axis of Vzz. These counts move charge from anions to cations, so they compare only between sites with like neighbours, and to about 0.03 electron. A positive imbalance makes Vzz more positive, but uneven p orbitals, which aren't counted, often outweigh it.", "The gradient at Ir1, Ir2 and Ir3 is less sure than the known error says.", "At Y, Rh, Ge1 and Ge2, a coarser mesh of k-points may change the gradient by up to a quarter, or by 0.04 × 10²¹ V/m² where it is small."]}, "run_times": {"this_property": ["r²SCAN single point with electric field gradients (10 atoms, 2,250 k-points): 4.3 min on 4 vCPUs (Intel Xeon).", "r²SCAN single point with electric field gradients on a coarser k-mesh as a check (10 atoms, 1,014 k-points): 81 s on 4 vCPUs (Intel Xeon).", "r²SCAN single point (10 atoms, 486 k-points): 59 s on 4 vCPUs (Intel Xeon).", "Together these used 27 vCPU-minutes."]}}